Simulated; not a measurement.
{"formula": "CrV3S6", "space_group": "P6_322", "property": "relaxed structure and formation energy", "method": {"name": "r²SCAN", "program": "dft", "known_error": "On magnetic metals in our tests, it missed measured formation enthalpies by 0.08 eV per atom and volumes by 2% on average. Its competing phases and elements may have used any of our builds. Put on one zero, their energies agreed within 0.13 meV per atom in nine of ten, but about one magnetic run in fifty ended in another state."}, "notes": ["A learned potential took the relaxation's first steps, and DFT finished it. No distortion of lower symmetry was looked for, except any that an order of spins or orbitals brings, so the crystal may be unstable against one.", "The hull is built from a list of measured and predicted phases of these elements, in the same method. Most of those were relaxed by a learned potential and then loosely by DFT, which in a few left the potential's cell as it was.", "In our tests the cohesive energies of 22 transition metals missed by 0.4 eV per atom on average, and a compound carries its elements' errors in proportion.", "A label such as V1 counts that element's sites, in the structure's order.", "Through its 6 S, Cr shares faces with 2 V, and corners with 12 V. Through its 6 S, V1 shares edges with 6 V, and corners with 6 Cr. Through its 6 S, V2 shares a face with 1 Cr, edges with 6 V, and corners with 3 Cr.", "The formation energy is relative to antiferromagnetic bcc Cr, bcc V and orthorhombic S₈.", "Our list of phases has no other structure of this formula, so none was compared.", "r²SCAN can give a metal moments that are too large, or that the real one lacks, and can choose the wrong order."], "caution": "Some of these results are doubtful; see the notes after them.", "structure": {"cell": {"a": 5.613, "c": 11.938}, "sites": [["Cr", "2c", "1/3", "2/3", 0.25], ["V", "2a", 0, 0, 0], ["V", "4f", "1/3", "2/3", 0.5024], ["S", "12i", 0.004, 0.3372, 0.1228]], "relaxed_in": "r²SCAN", "before_relaxation": {"source": "a guess, made by putting other elements into another crystal's structure, and relaxing or resizing it with learned potentials", "space_group": "P6_322", "cell": {"a": 5.578, "c": 11.953}, "sites": [["Cr", "2c", "1/3", "2/3", 0.25], ["V", "2a", 0, 0, 0], ["V", "4f", "1/3", "2/3", 0.5022], ["S", "12i", 0.0029, 0.335, 0.1227]]}}, "values": {"formation_energy_eV_per_atom": -1.13, "energy_above_hull_meV_per_atom": 58, "cohesive_energy_eV_per_atom": 4.65, "band_gap_eV": 0.0, "states_at_fermi_level_per_eV_per_atom": 0.08, "unenhanced_sommerfeld_coefficient_mJ_per_K2_per_mol_of_atoms": 0.18, "density_g_per_cm3": 4.05, "volume_Å3_per_atom": 16.29, "magnetic_order": "ferrimagnetic", "kind_of_order_is_decided_in_this_method": true, "net_moment_μB_per_formula_unit": 2.98, "dimensions_of_bonding": 3, "is_polar": false, "nearest_neighbours_Å": {"V–S": 2.37, "Cr–S": 2.39}, "neighbours": {"Cr": "6 S at 2.39 Å and 2 V at 3.01 Å [CrS₆ octahedron, angles 84 to 96°]", "V1": "6 S at 2.39 Å and 6 V at 3.24 Å [VS₆ trigonal prism]", "V2": "6 S (3 at 2.37 and 3 at 2.38 Å), 1 Cr at 3.01 Å and 6 V at 3.24 Å [VS₆ trigonal prism]", "S": "3 V (1 at 2.37, 1 at 2.38 and 1 at 2.39 Å) and 1 Cr at 2.39 Å"}, "lowest_mixture_of_other_formulas": [{"formula": "V5S8", "space_group": "C2/m", "share_of_atoms": 0.487, "formation_energy_eV_per_atom": -1.2, "structure_is_from": "the Materials Project"}, {"formula": "V3S4", "space_group": "C2/m", "share_of_atoms": 0.263, "formation_energy_eV_per_atom": -1.304, "structure_is_from": "the Materials Project"}, {"formula": "Cr2S3", "space_group": "R-3", "share_of_atoms": 0.25, "formation_energy_eV_per_atom": -1.044, "structure_is_from": "the Materials Project"}], "energy_above_that_mixture_meV_per_atom": 58}, "notes_on_the_results": {"notes": ["The states at the Fermi level are averaged over about 0.1 eV. Its bands overlap so little that this average may be what gives it most of them, so they and the Sommerfeld coefficient are only rough.", "The relaxed crystal is itself among the listed phases, one built by analogy with a form of CrNb₃S₆.", "It has no gap, as the valence and conduction bands overlap, by at least 0.05 eV.", "Its bands, in r²SCAN, touch or overlap only slightly, and that functional can close a real gap."]}, "run_times": {"relaxation_and_ground_state": ["The learned potential PET-OMat, first guess at the structure, which DFT may not use (20 atoms): 10 s on 4 vCPUs (AMD EPYC).", "r²SCAN single point (20 atoms, 32 k-points, spin-polarised): 4.4 min on 4 vCPUs (AMD EPYC).", "r²SCAN single point, 3 runs (20 atoms, 196 k-points, spin-polarised, light settings): 77 s to 2.5 min each on 16 vCPUs (AMD EPYC), summing to 6.2 min.", "r²SCAN relaxation, 4 runs (spin-polarised): from 17 s (20 atoms, 75 k-points, 5 steps) to 69 s (40 atoms, 60 k-points, 7 steps) on 16 vCPUs (AMD EPYC), summing to 2.4 min.", "r²SCAN single point (20 atoms, 196 k-points, light settings): 24 s on 4 vCPUs (AMD EPYC).", "r²SCAN single point, 13 runs (spin-polarised): from 10 s (20 atoms, 196 k-points, light settings) to 83 s (40 atoms, 96 k-points, light settings) on 16 vCPUs (AMD EPYC), summing to 6.7 min.", "r²SCAN single point with band energies, 4 runs (20 atoms, 405 k-points, spin-polarised): from 29 s (bands at 10 k-points) to 76 s (bands at 201 k-points) on 16 vCPUs (AMD EPYC), summing to 3.1 min.", "Together these used 5.2 vCPU-hours."]}}